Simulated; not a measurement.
{"formula": "Y5Pd2In4", "space_group": "Pbam", "property": "surface energy and work function", "of": {"face": "(0 1 0)", "terminations": ["In, with Y at 0.26 Å beneath it as cut", "Y, with In at 1.25 Å and Y at 1.51 Å beneath it as cut"]}, "method": {"name": "r²SCAN on a slab", "program": "dft", "known_error": "In our r²SCAN tests, work functions were 0.2 eV too low on average and up to 0.7 (37 faces of 16 crystals), and five elements' mean surface energies within 21% of measurement; compounds' are untested."}, "notes": ["The surface stress is rough: in our test on one face of a metal, it went from 0.8 to 1.9 N/m with the mesh and the thickness.", "The cut breaks 27.1 Y–In (3.22 to 3.39 Å) and 6.8 Y–Y (3.44 to 3.56 Å) bonds per nm², for the two new faces together.", "The slab's two sides differ, so its energy and stress are their means, and any pair of numbers is in the order of the terminations.", "The slab is bare and stoichiometric. A learned potential (PET-OMat) chose its cut and starting positions, from which r²SCAN relaxed it, with its middle held. A reconstruction may have been missed, and no other thickness was tried."], "values": {"mean_surface_energy_J_per_m2": 1.23, "work_function_eV": [3.77, 3.23], "mean_tensile_surface_stress_averaged_over_directions_N_per_m": 0.9, "outer_atoms_move_out_from_slab_middle_A": [{"In": 0.03}, {"Y": -0.23}]}, "structure": {"cell": {"a": 8.063, "b": 18.204, "c": 3.655}, "sites": [["Y", "2a", 0, 0, 0], ["Y", "4g", 0.117, 0.4171, 0], ["Y", "4g", 0.241, 0.2193, 0], ["Pd", "4h", 0.0248, 0.3044, 0.5], ["In", "4h", 0.0786, 0.8497, 0.5], ["In", "4h", 0.2096, 0.5688, 0.5]], "relaxed_in": "r²SCAN", "starting_structure": "a calculated one from the Materials Project", "slab": {"atoms": 22, "thickness_A": 18.2, "surface_cell": {"a": 3.65, "b": 8.06, "gamma": 90.0}}}, "ground_state": {"method": "r²SCAN", "program": "dft", "energy_above_hull_meV_per_atom": 0, "magnetic_order": "none"}, "notes_on_the_results": {"notes": ["Another cut of this face gives 1.21 J/m²."]}, "run_times": {"this_property": ["The learned potential PET-OMat, first guess at the structure, which DFT may not use (22 atoms): 8 s on 4 vCPUs (AMD EPYC).", "The learned potential PET-OMat, screening and relaxations of candidate slabs, 4 runs (at most 112 atoms): from 44 s (1 face) to 3.5 min (14 faces) on 16 vCPUs, summing to 6.3 min.", "r²SCAN relaxation in a fixed cell, 6 runs (cell with vacuum): from 58 s (22 atoms, 50 k-points, 5 steps) to 2.2 min (44 atoms, 20 k-points, 6 steps) on 16 vCPUs (AMD EPYC), summing to 10 min.", "r²SCAN single point, 10 runs: from 20 s (22 atoms, 405 k-points) to 1.7 min (44 atoms, 45 k-points, cell with vacuum) on 16 vCPUs (AMD EPYC), summing to 11 min.", "Together these used 7.3 vCPU-hours.", "These runs were for 6 cuts of its faces together."]}}